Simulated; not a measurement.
{"formula": "RbKHgZnAs2", "space_group": "P3m1", "property": "Bader charges", "method": {"name": "r²SCAN+rVV10, with Bader's analysis of the density", "program": "our DFT code", "known_error": "In our tests on over 100 crystals, our DFT code's and VASP's mean charges of an element differed by 0.01 e in the median, and by about 0.3 e at most, in perchlorates, where our DFT code's match a calculation with all the electrons."}, "notes": ["Sites are numbered by element in the order of the structure's list, and are given only where an element's atoms differ by 0.05 e or more.", "A Bader charge is not an oxidation state: in a salt it's usually smaller, and in an alloy it also counts how the atoms share the space.", "Our own script averages the atoms' charges, and gives any maximum of the density on a bond between two like atoms of a non-metal or metalloid to those atoms.", "Electrons between the atoms, as in an electride, count as an atom's unless the density has a maximum there.", "The values leave out spin–orbit coupling."], "caution": "The crystal's structure or ground state is in some doubt; see the notes after the results.", "structure": {"cell": {"a": 4.401, "c": 10.276}, "sites": [["Rb", "1a", 0, 0, 0], ["K", "1a", 0, 0, 0.4962], ["Hg", "1b", "1/3", "2/3", 0.7349], ["Zn", "1c", "2/3", "1/3", 0.2586], ["As", "1b", "1/3", "2/3", 0.2576], ["As", "1c", "2/3", "1/3", 0.7429]], "relaxed_in": "r²SCAN+rVV10", "starting_structure": "a calculated one from the Open Quantum Materials Database"}, "values": {"mean_charges_e": {"Rb": 0.76, "K": 0.78, "Hg": -0.14, "Zn": 0.36, "As": -0.88}, "charges_of_unlike_sites_e": {"As1": -1.13, "As2": -0.62}, "mean_basin_volumes_Å3": {"Rb": 28.7, "K": 21.6, "Hg": 30.0, "Zn": 21.8, "As": 35.2}}, "ground_state": {"method": "r²SCAN+rVV10", "program": "our DFT code", "energy_above_hull_meV_per_atom": 39, "magnetic_order": "none"}, "notes_on_the_results": {"notes": ["The remaining notes are on the crystal's structure and ground state.", "The ground state's bands, in r²SCAN+rVV10, touch or overlap only slightly, and that functional can close a real gap."]}, "run_times": {"this_property": ["Our DFT code, r²SCAN+rVV10 single point with Bader charges (6 atoms, 605 k-points): 38 s on 4 vCPUs (Intel Xeon)."]}}